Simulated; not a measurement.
{"formula": "BeH2", "space_group": "Ibam", "property": "band gap", "method": {"name": "HSE06, without phonons or spin–orbit coupling, but for the values that name the coupling", "program": "our DFT code"}, "notes": ["Coordinates of k are in the reciprocal axes of the conventional cell."], "caution": "The crystal's structure or ground state is in some doubt; see the notes after the results.", "structure": {"cell": {"a": 4.102, "b": 8.953, "c": 7.635}, "sites": [["Be", "4a", 0, 0, 0.25], ["Be", "8j", 0.1225, 0.1681, 0], ["H", "8j", 0.2228, 0.8109, 0], ["H", "16k", 0.2252, 0.0883, 0.1518]], "relaxed_in": "r²SCAN", "starting_structure": "a measured one from the Crystallography Open Database"}, "values": {"band_gap_eV": 6.72, "gap_type": "direct", "valence_top_at": "zone-boundary point k = (0, 1, 0)", "conduction_bottom_at": "zone-boundary point k = (0, 1, 0)", "least_direct_gap_eV": 6.72, "band_gap_with_spin_orbit_eV": 6.72}, "ground_state": {"method": "r²SCAN", "program": "our DFT code", "energy_above_hull_meV_per_atom": 0, "band_gap_eV": 6.0, "magnetic_order": "none"}, "notes_on_the_results": {"notes": ["Spin–orbit coupling doesn't change the gap in r²SCAN on this structure, and so is taken not to change HSE06's.", "The remaining notes are on the crystal's structure and ground state.", "Only estimates put some other structures of this formula higher, so one may still be lower. They rest partly on a stored DFT result in ABINIT's r²SCAN, shifted by a fit to the scale of our DFT code's r²SCAN, and partly on a structure that a learned potential relaxed, and DFT didn't."], "on_the_method": {"known_error": "In our tests on 19 crystals other than halides to which it gave over 6 eV, HSE06 missed the measured gap, mostly an edge of absorption, by 0.65 eV on average, and was usually too narrow."}}, "run_times": {"this_property": ["Our DFT code, HSE06 single point with band energies (18 atoms, 45 k-points, bands at 6 k-points): 8 s on 16 vCPUs (AMD EPYC).", "Our DFT code, r²SCAN+SOC single point with band energies (18 atoms, 81 k-points, with a search for the band edges over many further k-points): 5 s on 16 vCPUs (AMD EPYC).", "Together these used 3.5 vCPU-minutes.", "Of these, the runs added for a study of the band edges with spin–orbit coupling (methods run: r²SCAN+SOC) used 80 vCPU-seconds.", "A calculation may also rest on runs that weren't added for it."]}}